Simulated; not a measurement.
{"material": "amorphous SiO₂/largely crystalline HfO₂ with an oxide layer of 75% Gd and 25% Zr", "family": "dipole layers between amorphous silica and largely crystalline hafnia", "design": {"dopant": "Zr", "codopant": "Gd", "share": 75}, "added_cations_1e14_per_cm2": {"Gd": 5.44, "Zr": 1.81}, "method": "Learned potentials made this structure. NEP89 quenched the two films, and PET-MAD relaxed them, and then, with every mass set to 25 u, melted the middle of the stack at 5000 K, held it at 3200 K for 4.5 ps, cooled it to 1400 K in 9 ps and then to 100 K, and relaxed it. r²SCAN in VASP at 420 eV (PAW, Γ point, dipole correction) then relaxed it for up to 12 steps, towards 0.12 eV/Å. Atoms tagged 0 stayed where the potentials put them, and those tagged 2 moved as one body. A threshold shift is the vacuum step of a blank, which is the same stack with a layer of HfO₂, less this stack's. The learned potential is poor for open 4f shells, so it melted Y in place of Gd, and only the DFT relaxation tells the two apart. There Gd is trivalent, with its 4f electrons held in the core, so their levels are left out of the gap. Our DFT code has no PAW file of Eu, Gd or Yb with 4f in the core, so VASP calculated these cells. The undoped ones are our DFT code's.", "check_against_measurements": "This method missed its check: for six elements, differences between mean shifts were 0.32 V off, where 0.25 was allowed and predicting no change gives 0.44. That supports a large change's direction, and not its size. The other quantities are unchecked. Measured with Gd alone, in other stacks: about −0.35 V from a cap of unknown dose, though +0.11 V without the gate's silicon overlayer (Caraveo-Frescas et al., Applied Physics Letters, 2012). No measured shift was compared for Zr.", "limits": "There is no silicon channel, gate metal or fixed charge, and the layer was put at the interface by hand. The potentials have no explicit long-range electrostatics. PET-MAD's energies favour large dipoles more than r²SCAN's do, so it probably exaggerates differences between layers. The slab's free faces can set its gap. The melt's height is fixed by an assumed volume for each oxide, which the added thickness mostly repeats.", "note": "This is one small glass. Its step scatters from glass to glass by 0.6 to 1.2 V, depending on the layer, so only the mean of many is a prediction. A state's shares are of its weight inside VASP's PAW spheres, and another division would give other shares.", "zero_of_the_shifts": "The blank only adds HfO₂ to HfO₂, which should shift nothing, yet its vacuum step lies 0.26 ± 0.05 V from that of the stack with no layer, for an unknown cause. So the zero of these shifts is unsure by about that much, and those from the blank were mostly more negative than the measured ones. This layer's mean shift is negative from the blank and positive from the stack with no layer, so the calculation doesn't show which way it moves a threshold.", "threshold_shift_of_all_cells_V": {"mean": -0.244, "standard_error": 0.07, "cells": 128, "mean_from_the_stack_with_no_layer": 0.021}, "r2SCAN": {"vacuum_step_hafnia_less_silica_eV": 0.424, "slab_gap_eV": 3.295, "highest_filled_state_shares": {"O": 0.94, "Si": 0.0, "Hf": 0.06, "Gd": 0.0, "Zr": 0.0}, "lowest_empty_state_shares": {"O": 0.12, "Si": 0.01, "Hf": 0.62, "Gd": 0.14, "Zr": 0.1}, "threshold_shift_V": -1.158, "largest_force_left_eV_per_angstrom": 0.099, "dopants": {"Gd": {"effective_coordination_number": 5.75, "oxygen_bond_angstrom": 2.321, "share_of_its_oxygens_on_Si": 0.42, "share_of_its_oxygens_on_Hf": 0.58}, "Zr": {"effective_coordination_number": 4.84, "oxygen_bond_angstrom": 2.053, "share_of_its_oxygens_on_Si": 0.33, "share_of_its_oxygens_on_Hf": 0.67}}, "Si_O_Si_bridges": 41, "oxygens_on_one_Si": 14, "O_O_bonds": 0}, "structure_from_the_learned_potentials": {"cell_angstrom": [10.5, 10.5, 29.0], "elements": "O O Si O O O O O O O Si O O O Si Si O O Si Si O O Si Si O O Si O Si Si O Si Si Si Si Si O Si Si O Si O Si O O O O O Si O O O O O O Si O O O O O O O Si O O Si O O O O O O Hf Hf Hf O O O Hf O O O O O Hf O O O Hf Hf Hf O O O Hf O O O O O Hf O O O O O O O Hf O O O O Hf O Hf O O Hf Hf O O O Hf O O O O O Hf O Hf Hf Hf Hf O Hf O O O Hf O Hf Gd O O O O O O O Gd Gd O O O O Gd Gd Zr O Zr Gd O", "tags": "101000101101001011110110100000111000111111111010111100001000001000010111221122212111221111121222212112122121221211111212211122222221111211122221111111111111111111111", "positions_angstrom": [[8.547, 8.735, 10.093], [10.096, 2.97, 6.042], [1.241, 9.429, 11.229], [10.276, 7.886, 8.165], [8.275, 9.634, 7.522], [0.673, 5.413, 7.283], [8.467, 5.148, 10.342], [6.567, 9.819, 5.377], [0.944, 6.183, 9.696], [10.216, 9.407, 11.926], [7.968, 6.648, 6.391], [6.386, 4.882, 14.251], [10.433, 0.871, 7.586], [6.603, 4.826, 8.383], [8.58, 9.017, 11.736], [10.237, 1.318, 6.032], [4.28, 4.427, 15.518], [7.965, 3.093, 12.746], [7.175, 2.748, 11.385], [1.068, 6.384, 11.301], [8.426, 7.992, 5.535], [3.966, 0.685, 10.464], [5.419, 3.605, 14.56], [3.906, 7.888, 7.941], [6.213, 6.674, 10.33], [9.047, 0.356, 5.407], [1.273, 0.52, 8.417], [5.052, 3.951, 6.561], [8.095, 9.594, 5.909], [8.754, 8.41, 8.473], [6.27, 4.047, 10.91], [5.191, 7.907, 10.665], [3.35, 2.025, 9.788], [2.573, 0.771, 5.877], [4.541, 2.48, 7.012], [5.128, 10.182, 6.042], [1.71, 7.879, 11.424], [1.665, 3.688, 11.646], [5.279, 0.217, 11.339], [8.16, 7.778, 12.784], [6.837, 5.23, 9.942], [7.941, 10.18, 12.719], [3.039, 3.731, 16.394], [3.005, 3.128, 10.904], [2.056, 5.242, 11.899], [2.347, 10.496, 7.313], [4.658, 2.712, 13.517], [4.578, 6.407, 7.792], [9.363, 3.775, 10.0], [0.223, 3.75, 10.851], [5.978, 9.349, 10.764], [8.406, 2.515, 10.322], [7.896, 7.128, 7.96], [5.435, 1.147, 6.724], [3.135, 2.264, 6.216], [9.962, 4.317, 7.004], [6.296, 1.436, 11.269], [4.354, 2.448, 8.618], [2.32, 7.533, 7.702], [6.473, 6.124, 6.034], [8.878, 5.3, 6.281], [1.109, 0.936, 5.197], [4.113, 8.234, 9.49], [0.96, 6.769, 8.177], [9.624, 3.639, 8.451], [4.681, 8.892, 6.927], [5.628, 5.337, 7.184], [1.88, 1.823, 9.12], [3.78, 10.468, 5.118], [10.306, 6.436, 12.3], [1.36, 2.702, 12.871], [1.106, 9.973, 9.699], [5.738, 5.798, 21.872], [6.992, 2.296, 23.453], [6.773, 3.365, 17.526], [8.592, 0.518, 17.05], [8.461, 5.8, 22.058], [5.738, 2.297, 21.871], [5.7, 0.547, 23.828], [0.29, 5.822, 19.687], [5.699, 7.553, 23.827], [8.802, 9.065, 18.086], [6.061, 2.6, 15.742], [1.929, 1.873, 19.3], [0.446, 4.049, 23.819], [9.577, 7.548, 22.346], [3.332, 3.899, 17.961], [7.608, 7.342, 15.724], [8.029, 1.995, 18.256], [1.91, 6.737, 16.546], [4.955, 0.745, 16.402], [6.995, 9.295, 23.453], [0.155, 3.17, 17.617], [3.213, 2.299, 22.067], [5.741, 9.293, 21.869], [9.575, 4.048, 22.345], [0.446, 0.548, 23.82], [4.28, 7.491, 19.996], [8.462, 9.297, 22.059], [4.211, 4.156, 20.253], [6.73, 10.324, 16.027], [4.325, 7.551, 22.357], [3.054, 2.134, 16.021], [8.142, 7.546, 23.876], [2.887, 4.048, 23.879], [3.838, 6.79, 17.069], [5.699, 4.051, 23.828], [4.249, 0.548, 20.261], [8.14, 4.048, 23.871], [1.737, 9.297, 23.453], [5.81, 5.128, 18.022], [0.445, 7.548, 23.82], [9.221, 9.221, 15.221], [8.025, 4.552, 16.585], [4.074, 5.731, 18.97], [3.928, 10.078, 17.697], [0.013, 2.236, 19.369], [0.488, 5.792, 21.863], [2.029, 6.134, 18.768], [1.739, 5.796, 23.452], [6.994, 5.798, 23.453], [10.125, 6.068, 17.731], [9.63, 0.596, 20.264], [5.199, 1.985, 18.064], [9.576, 0.549, 22.347], [3.21, 9.301, 22.067], [2.886, 0.549, 23.882], [3.211, 5.8, 22.066], [0.485, 2.296, 21.865], [8.142, 0.547, 23.874], [4.326, 0.549, 22.358], [9.869, 7.513, 20.149], [7.339, 9.009, 14.429], [10.306, 9.415, 19.528], [3.632, 9.333, 19.533], [4.327, 4.051, 22.356], [1.772, 4.715, 16.025], [3.792, 2.374, 19.497], [9.932, 4.069, 20.117], [0.487, 9.294, 21.865], [8.458, 2.297, 22.059], [1.739, 2.298, 23.451], [2.885, 7.548, 23.88], [9.318, 7.687, 16.711], [2.919, 1.338, 13.623], [5.483, 8.101, 14.589], [0.985, 0.565, 14.669], [10.46, 0.487, 17.908], [8.996, 1.707, 15.63], [3.678, 10.292, 15.121], [4.784, 10.404, 12.838], [4.429, 7.647, 12.041], [5.737, 6.262, 15.967], [1.71, 0.089, 16.614], [10.287, 6.514, 15.236], [2.176, 10.075, 12.359], [9.856, 3.978, 14.315], [0.852, 8.44, 16.771], [8.519, 5.264, 13.26], [9.831, 1.845, 13.734], [10.001, 4.39, 16.265], [1.74, 9.304, 19.243], [3.848, 8.684, 13.641], [0.328, 8.136, 13.891], [2.371, 7.625, 14.648]]}, "structure_after_r2SCAN": {"cell_angstrom": [10.5, 10.5, 29.0], "elements": "O O Si O O O O O O O Si O O O Si Si O O Si Si O O Si Si O O Si O Si Si O Si Si Si Si Si O Si Si O Si O Si O O O O O Si O O O O O O Si O O O O O O O Si O O Si O O O O O O Hf Hf Hf O O O Hf O O O O O Hf O O O Hf Hf Hf O O O Hf O O O O O Hf O O O O O O O Hf O O O O Hf O Hf O O Hf Hf O O O Hf O O O O O Hf O Hf Hf Hf Hf O Hf O O O Hf O Hf Gd O O O O O O O Gd Gd O O O O Gd Gd Zr O Zr Gd O", "tags": "101000101101001011110110100000111000111111111010111100001000001000010111221122212111221111121222212112122121221211111212211122222221111211122221111111111111111111111", "positions_angstrom": [[8.56, 8.83, 10.057], [10.096, 2.97, 6.042], [1.29, 9.436, 11.186], [10.276, 7.886, 8.165], [8.275, 9.634, 7.522], [0.673, 5.413, 7.283], [8.457, 5.252, 10.25], [6.567, 9.819, 5.377], [0.994, 6.137, 9.66], [10.271, 9.499, 11.858], [7.968, 6.648, 6.391], [6.339, 5.17, 14.075], [10.433, 0.871, 7.586], [6.603, 4.826, 8.383], [8.625, 9.184, 11.683], [10.237, 1.318, 6.032], [4.23, 4.669, 15.287], [7.814, 3.216, 12.809], [7.107, 2.888, 11.414], [1.026, 6.484, 11.251], [8.426, 7.992, 5.535], [3.87, 0.827, 10.59], [5.424, 3.863, 14.38], [3.906, 7.888, 7.941], [6.226, 6.792, 10.256], [9.047, 0.356, 5.407], [1.273, 0.52, 8.417], [5.052, 3.951, 6.561], [8.095, 9.594, 5.909], [8.754, 8.41, 8.473], [6.236, 4.192, 10.906], [5.207, 8.01, 10.631], [3.303, 2.125, 9.783], [2.573, 0.771, 5.877], [4.541, 2.48, 7.012], [5.128, 10.182, 6.042], [1.786, 7.914, 11.253], [1.614, 3.81, 11.627], [5.291, 0.336, 11.294], [8.031, 8.039, 12.725], [6.83, 5.329, 9.916], [8.066, 10.446, 12.598], [3.005, 4.018, 16.192], [2.941, 3.302, 10.816], [1.944, 5.349, 11.975], [2.347, 10.496, 7.313], [4.709, 2.89, 13.361], [4.578, 6.407, 7.792], [9.331, 3.866, 9.989], [0.182, 3.807, 10.841], [5.948, 9.483, 10.653], [8.384, 2.633, 10.402], [7.896, 7.128, 7.96], [5.435, 1.147, 6.724], [3.135, 2.264, 6.216], [9.962, 4.317, 7.004], [6.25, 1.577, 11.134], [4.354, 2.448, 8.618], [2.32, 7.533, 7.702], [6.473, 6.124, 6.034], [8.878, 5.3, 6.281], [1.109, 0.936, 5.197], [4.103, 8.284, 9.47], [0.96, 6.769, 8.177], [9.624, 3.639, 8.451], [4.681, 8.892, 6.927], [5.628, 5.337, 7.184], [1.86, 1.854, 9.091], [3.78, 10.468, 5.118], [10.152, 6.64, 12.016], [1.338, 2.761, 12.806], [1.143, 9.996, 9.676], [5.72, 6.137, 21.608], [6.975, 2.635, 23.189], [6.779, 3.636, 17.402], [8.583, 0.753, 16.825], [8.443, 6.139, 21.795], [5.721, 2.635, 21.607], [5.683, 0.886, 23.564], [0.275, 6.127, 19.492], [5.681, 7.892, 23.564], [8.79, 9.332, 17.933], [6.062, 2.917, 15.612], [1.885, 2.119, 18.994], [0.428, 4.387, 23.556], [9.559, 7.887, 22.082], [3.313, 4.202, 17.758], [7.543, 7.691, 15.63], [8.059, 2.27, 18.054], [1.892, 6.973, 16.498], [4.944, 1.056, 16.257], [6.977, 9.634, 23.189], [0.17, 3.464, 17.395], [3.195, 2.638, 21.804], [5.724, 9.632, 21.606], [9.558, 4.387, 22.081], [0.429, 0.886, 23.557], [4.272, 7.828, 19.808], [8.445, 9.636, 21.796], [4.151, 4.447, 20.039], [6.689, 10.661, 15.866], [4.307, 7.89, 22.094], [3.006, 2.407, 15.834], [8.125, 7.885, 23.612], [2.87, 4.387, 23.616], [3.817, 7.02, 16.964], [5.682, 4.389, 23.564], [4.198, 0.885, 20.034], [8.122, 4.387, 23.608], [1.72, 9.636, 23.189], [5.812, 5.38, 17.913], [0.428, 7.887, 23.557], [9.074, 9.616, 15.224], [8.002, 4.864, 16.421], [4.092, 6.041, 18.837], [3.976, 10.375, 17.571], [-0.039, 2.539, 19.128], [0.471, 6.131, 21.6], [2.044, 6.424, 18.679], [1.721, 6.135, 23.188], [6.977, 6.137, 23.189], [10.266, 6.372, 17.483], [9.61, 0.916, 20.04], [5.192, 2.298, 17.9], [9.558, 0.888, 22.083], [3.193, 9.64, 21.804], [2.869, 0.888, 23.619], [3.194, 6.139, 21.802], [0.468, 2.635, 21.602], [8.124, 0.886, 23.611], [4.309, 0.888, 22.095], [9.863, 7.818, 19.912], [7.255, 9.294, 14.329], [10.281, 9.73, 19.333], [3.598, 9.65, 19.384], [4.31, 4.389, 22.092], [1.748, 5.033, 15.838], [3.728, 2.688, 19.272], [9.905, 4.385, 19.872], [0.47, 9.632, 21.602], [8.441, 2.636, 21.795], [1.722, 2.636, 23.188], [2.867, 7.887, 23.617], [9.263, 7.931, 16.565], [2.986, 1.481, 13.475], [5.465, 8.344, 14.554], [0.956, 0.52, 14.575], [10.401, 0.765, 17.736], [9.057, 2.025, 15.496], [3.692, 10.525, 15.028], [4.924, 10.506, 12.823], [4.475, 7.764, 12.022], [5.745, 6.475, 15.849], [1.768, 0.39, 16.647], [9.999, 6.812, 14.957], [2.206, 10.042, 12.377], [9.915, 4.207, 14.107], [0.783, 8.699, 16.478], [8.58, 5.704, 13.253], [9.703, 2.062, 13.515], [9.98, 4.652, 16.038], [1.719, 9.607, 18.919], [3.837, 8.822, 13.594], [0.446, 8.875, 14.082], [2.396, 7.814, 14.623]]}, "run_times": ["melt and quench of 2 cells with the learned potential PET-MAD, 64 runs (165 atoms): 2,067 to 12,737 s each on 4 vCPUs (AMD EPYC, Intel Xeon).", "r²SCAN relaxation in VASP, 128 runs (165 atoms): 1,001 to 4,158 s each on 16 vCPUs (AMD EPYC, Intel Xeon).", "HSE06 single point in VASP, 4 runs (165 atoms): 1,374 to 1,859 s each on 16 vCPUs (AMD EPYC, Intel Xeon)."]}